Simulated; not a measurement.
{"formula": "PbS", "space_group": "Fm-3m", "property": "point defect", "of": {"defect": "Fe on Pb's site"}, "method": {"name": "r²SCAN+rVV10 supercell at one k-point, searched from several starting structures in PBEsol, corrected for its size, and set against HSE06's band edges, with the energies of the states that are stable or nearly so from a larger supercell of 128 atoms", "program": "VASP 6.6.1, with our DFT code for the band edges and the permittivity, and pydefect 0.10.1 for the correction", "known_error": "Twenty-nine levels of Ti to Cu, nearly all in tetrahedral semiconductors, were 0.2 eV from measured ones on average, but both in gaps of over 3.5 eV were 0.8 too high; formation energies were 0.5 eV off for Schottky and Frenkel pairs, nearly all in halides, and a like calculation of neutral oxygen vacancies was 0.8 eV off; those tests had no larger supercell."}, "notes": ["Charges from +4 to −4 were calculated, in a supercell of 54 atoms whose images lie 12.6 Å apart. There, at one mean-value k-point, away from Γ, VASP relaxed 47 defect structures with PBEsol, and then, with r²SCAN+rVV10, the best at each charge that the defect held. A relaxation stops, often at its first step in the second functional, once it is predicted to gain under 4 meV more in the first or 8 meV in the second, and that gain is counted. One that runs out of steps may have up to 50 meV left. The size correction (after Kumagai and Oba) uses a static permittivity of over 200.", "Where Fe has a partly filled d or f shell, its levels are less sure, since r²SCAN misplaces such a shell.", "An electron that might trap itself beside it wasn't sought. Places off the site weren't searched at a charge of 0, and so small an ion may lie lower at one. Only the nearest neighbours are listed, so longer bonds may be left out.", "The remaining notes are on the crystal's structure and ground state.", "The ground state's two gaps alone don't show whether spin–orbit coupling has inverted the bands.", "Without spin–orbit coupling, the gap in r²SCAN+rVV10 of a compound of Pb, Bi or Po can be far wider than the real one, as it is in PbTe and Bi₂Te₃.", "With spin–orbit coupling a gap in r²SCAN+rVV10 is usually too narrow, unless the bands are inverted, so it needn't be nearer the real one than the gap without."], "caution": "Some of these results are doubtful; see the notes after them.", "structure": {"cell": {"a": 5.941}, "sites": [["Pb", "4a", 0, 0, 0], ["S", "4b", 0.5, 0.5, 0.5]], "relaxed_in": "r²SCAN+rVV10", "starting_structure": "a measured one from the Crystallography Open Database"}, "values": {"host_band_gap_eV": 0.81, "stable_charges": [1, 0], "transition_levels": [{"charges": "+1/0", "above_valence_band_eV": 0.41, "below_conduction_band_eV": 0.39}], "formation_energy_with_fermi_level_at_valence_band_top_eV": {"+1": 0.74, "0": 1.15}, "formation_energy_with_fermi_level_in_mid_gap_eV": 1.14, "growth_for_these_energies": {"favours_the_defect": "most", "chemical_potentials_from_elements_at_0_K_eV": {"Fe": 0.0, "Pb": -0.28}, "in_equilibrium_with": ["solid FeS from the Materials Project"]}, "unpaired_electrons": {"+1": 5, "0": 4}, "capture_of_a_carrier": {"charge_before": 0, "captures": "hole", "zero_phonon_line_eV": 0.41, "relaxation_energy_eV": 0.3, "mean_phonon_energy_meV": 25, "huang_rhys_factor": 12.0, "classical_barrier_to_nonradiative_capture_eV": 0.01, "emission_peak_if_radiative_eV": null, "emission_width_at_300_K_eV": null}}, "ground_state": {"method": "r²SCAN+rVV10", "program": "our DFT code", "energy_above_hull_meV_per_atom": 0, "magnetic_order": "none"}, "notes_on_the_results": {"notes": ["Aligned by the mean electrostatic potential, HSE06's valence-band top lies 0.16 eV below r²SCAN+rVV10's, and its conduction-band bottom 0.06 eV above r²SCAN+rVV10's, whose gap is 0.59 eV with the supercell's settings. These values leave out spin–orbit coupling, which narrows the ground state's gap by 0.48 eV. Unless it is said below, a deep level stays put while those edges move, so its depth changes by that edge's shift.", "With r²SCAN+rVV10, VASP also relaxed the states that are stable or nearly so in a larger supercell, of 128 atoms whose images lie 16.8 Å apart, and corrected them likewise. That changed their energies by +0.26 eV at +1 and +0.35 eV at 0. The results include those changes, while the structures, the relaxation that follows a capture and any other state's energy are the first cell's. Counting from the valence-band top, the first cell alone gave (+1/0) at 0.32 eV. A still larger cell might move the formation energy by up to as much again, either way.", "At a charge of 0, with four unpaired electrons and 93% of the atoms' spin on one Fe, it has 4 S at 2.43 Å, where Pb had 6 S at 2.97 Å, and lies 0.6 Å off the site. At a charge of +1, with five unpaired electrons and 83% of the atoms' spin on one Fe, it has 4 S at 2.33 Å, where Pb had 6 S at 2.97 Å, and lies 0.6 Å off the site, and 2 S atoms have moved 0.8 Å towards the defect's site.", "At a charge of 0 the defect can capture a hole from the valence-band top, which frees 0.41 eV. The atoms then move, by 3.0 amu^½ Å in mass-weighted distance, and give 0.30 eV to phonons, so the emission peaks at 0.11 eV. Of that relaxation, 0.09 eV is the correction for the cell's size, mostly for the ions' polarisation beyond it. The motion and its forces are only those within the cell. By the forces that set off that motion, the phonons' mean energy is 25 meV, and so the Huang–Rhys factor is 12. That makes the band 0.20 eV wide at half its height in the cold, and 0.31 eV at 300 K. The two states' parabolas cross 0.01 eV up, which is the classical barrier to capture without light. Any error in HSE06's gap passes into these energies. Stiff modes rule the phonons' mean energy, so the Huang–Rhys factor is a lower bound. This isn't the light of a transition within Fe's own d or f shells, which wasn't calculated. By these energies so much of what the capture frees goes to phonons that it would hardly give light, so its peak and width are only for information. In our tests in GaN, this method's emission peaks were 0.15 to 0.9 eV too low.", "These further numbers aren't settled. A state at a charge of −1 isn't counted, since some of the charge is in a band. If it is counted, then by r²SCAN+rVV10's own states, at +4, +3, +2, +1, 0, −1, −2, −3 and −4, (0/−1) lies 0.03 eV below the conduction-band bottom. A carrier in a wide orbital is counted from its band edge there, and moves with it from r²SCAN to HSE06. The energy of so spread an electron depends on the cell. At its one k-point, the perfect crystal's lowest empty level lies 0.33 eV above the conduction-band bottom.", "These numbers aren't settled, and are only for information. With the Fermi level at the valence-band top, the formation energy came out at 3.73 eV at a charge of +4.", "With the Fermi level at the valence-band top, the formation energy is 4.81 eV at a charge of −2 and 6.83 eV at −4. By these runs those charges are never stable, and in a larger cell the defect may not keep them."]}, "run_times": {"this_property": ["Our DFT code, r²SCAN single point, 2 runs (2 atoms): 3 s (6×6×6 k-mesh) and 3 s (9×9×9 k-mesh) on 4 vCPUs.", "Our DFT code, r²SCAN single point with band energies, 3 runs (2 atoms): from 2 s (432 k-points, bands at 12 k-points) to 4 s (7×7×7 k-mesh, bands at 4 k-points) on 4 vCPUs (AMD EPYC), summing to 10 s.", "Our DFT code, HSE06 single point with band energies (2 atoms, 7×7×7 k-mesh, bands at 1 k-point): 10 s on 16 vCPUs (AMD EPYC).", "Our DFT code, r²SCAN DFPT Γ-point phonons, permittivity and Born charges with their ground state (2 atoms, 9×9×9 k-mesh, 9×9×9 k-mesh for the density and further k-points of its own for the field's response): 24 s on 4 vCPUs (AMD EPYC).", "Our DFT code, r²SCAN DFPT Γ-point phonons with their ground state (2 atoms, 14×14×14 k-mesh): 8 s on 16 vCPUs (AMD EPYC).", "pydefect, finite-size charge corrections, 54 runs: 1 to 3 s each on 4 vCPUs, summing to 1.9 min.", "Its runs, timed or not, include those on the perfect crystal, and any on an element, but not those behind its hull of competing phases."]}}